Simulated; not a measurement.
{"formula": "Fe2Rh5Pt5", "space_group": "C2/m", "property": "orbital make-up of the electronic states", "method": {"name": "r²SCAN, with Löwdin's projections of the states", "program": "our DFT code", "known_error": "In our tests on 61 crystals, our DFT code and VASP agreed within 0.05 eV on a centre and 1 point on a share nine times in ten, but another choice of orbitals often changes a share by 10 to 60% of itself, and typically moves a centre by 0.1 eV, or by 0.3 for an early metal's d and 0.7 for a metal's p."}, "notes": ["Our DFT code projects the states on free atoms' orbitals, made orthogonal by Löwdin's method, and our own script averages over energy, so counts and shares are approximate.", "A shell's centre is the mean energy of the middle 80% of its filled states, over all its element's atoms, and its marks are the means around their 10% and 90% points. Its count includes its share of the bonds, so a formally empty shell has one too.", "Energies are from the Fermi level, and states are counted down to −12 eV. A shell may have gaps between its marks, so its centre is a mean and needn't be a level. Weight in a distant band can pull a mark far out, and the centre too.", "Densities of states are of both spins, and are converged to about 5%, except beside narrow peaks and in dips. Those at the Fermi level are averaged over about 0.1 eV, so beside a steep edge they take in its tail.", "The rest of the states lies in shells that aren't named, such as most elements' outer s, or in no orbital, as between the atoms. Most metals' empty p shells aren't projected on, so their neighbours' counts and shares take in part of that weight.", "These states are calculated without spin–orbit coupling, which would split Pt 5d.", "The remaining notes are on the crystal's structure and ground state.", "r²SCAN puts the magnetic metals Cr, Fe and Co too low in energy beside many of their compounds, so one that has been made can seem unstable, most of all where that element is among its competing phases.", "r²SCAN can give a metal moments that are too large, or that the real one lacks, and can choose the wrong order."], "values": {"filled_shells": {"Fe 3d": {"electrons_per_atom": 6.4, "centre_eV": -3.8, "lower_mark_eV": -5.8, "upper_mark_eV": -1.1}, "Rh 4d": {"electrons_per_atom": 8.2, "centre_eV": -2.78, "lower_mark_eV": -5.6, "upper_mark_eV": -0.6}, "Pt 5d": {"electrons_per_atom": 8.9, "centre_eV": -3.78, "lower_mark_eV": -6.0, "upper_mark_eV": -1.0}}, "states_at_the_fermi_level_per_eV_per_atom": 0.88, "mean_states_per_eV_per_atom_in_ranges_from_the_fermi_level": {"−1.5 to 0 eV": 1.19, "−0.3 to 0 eV": 0.94, "0 to 0.3 eV": 0.91, "0 to 1.5 eV": 0.96}, "shares_at_the_fermi_level_percent": {"Rh 4d": 54, "Pt 5d": 31, "Fe 3d": 7, "the rest": 8}, "states_at_the_fermi_level_per_eV_per_atom_of_its_element": {"Fe 3d": 0.38, "Rh 4d": 1.15, "Pt 5d": 0.65}}, "structure": {"cell": {"a": 11.514, "b": 3.835, "c": 8.609, "beta": 116.14}, "sites": [["Fe", "4i", 0.0845, 0, 0.7493], ["Rh", "2a", 0, 0, 0], ["Rh", "4i", 0.1696, 0, 0.5036], ["Rh", "4i", 0.2568, 0, 0.2546], ["Pt", "2d", 0, 0.5, 0.5], ["Pt", "4i", 0.333, 0, 0.9989], ["Pt", "4i", 0.4193, 0, 0.7479]], "relaxed_in": "r²SCAN", "starting_structure": "a calculated one from the Alexandria database"}, "ground_state": {"method": "r²SCAN", "program": "our DFT code", "energy_above_hull_meV_per_atom": 27, "magnetic_order": "antiferromagnetic"}, "notes_on_the_results": {"notes": ["Within 1.5 eV of the Fermi level the density of states, per eV and atom and averaged over about 0.1 eV, is highest (1.32) at −0.60 eV. Within 1.5 eV of the Fermi level it is lowest (0.49) at the upper end of that range."]}, "run_times": {"this_property": ["Our DFT code, r²SCAN single point with density of states (24 atoms, 10×10×10 k-mesh, 18×18×18 k-mesh for the density of states, spin-polarised): 17 min on 32 vCPUs (AMD EPYC)."]}}